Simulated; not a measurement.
{"formula": "RhAs3", "space_group": "Im-3", "property": "the elastic constants, and the bulk, shear and Young's moduli, in HSE06+D3", "method": {"name": "small strains in HSE06, starting from the crystal as relaxed in HSE06+D3", "program": "dft", "run_in": "HSE06+D3", "as_run": ["The DFT code strained the relaxed crystal in HSE06+D3. Its stresses are corrected for a coarse k-mesh by runs of r²SCAN+rVV10. r²SCAN+rVV10 has next to no gap there, so a second coarse mesh checks that correction."], "in_general": "The crystal is relaxed in HSE06, with D3 dispersion if its ground state is in HSE06+D3 or has layers, chains or molecules, and strained slightly along each independent direction, in its magnetic order. Each cell's atoms are relaxed on a coarse k-mesh, and r²SCAN's change of stress on a fine one corrects for that, except in magnetic, correlated or nearly gapless insulators. The moduli are Hill's means at 0 K. The DFT code relaxes the crystal and each strained cell's atoms, and gives the stresses. Our own scripts combine them and fit the constants.", "caveats": ["Those differ slightly, which adds to the error of any difference between the runs, and can by itself fail a check."]}, "notes": ["The DFT code strained the relaxed crystal in HSE06+D3. Its stresses are corrected for a coarse k-mesh by runs of r²SCAN+rVV10. r²SCAN+rVV10 has next to no gap there, so a second coarse mesh checks that correction."], "values": {"bulk_modulus_in_HSE06+D3_in_GPa": 149, "shear_modulus_in_HSE06+D3_in_GPa": 93, "Young's_modulus_in_HSE06+D3_in_GPa": 231}, "structure": {"cell": {"a": 8.353}, "sites": [["Rh", "8c", 0.25, 0.25, 0.25], ["As", "24g", 0, 0.1458, 0.349]], "relaxed_in": "HSE06+D3", "starting_structure": "a measured one from the Crystallography Open Database"}, "notes_on_the_results": {"notes": ["Elastic constants in GPa (atoms relaxed under strains of about 2%): C₁₁ = 284, C₁₂ = 82.0, C₄₄ = 87.9.", "A polycrystal, by Hill's mean: bulk modulus 149 GPa, shear modulus 92.9 GPa, Young's modulus 231 GPa, Poisson's ratio 0.24.", "With 64 k-points on the coarse mesh in place of 27, the bulk and shear moduli are 149 and 92.9 GPa, and single strains' stiffnesses move by up to 1%.", "Held at HSE06+D3's lattice and not its own, and with its atoms relaxed, r²SCAN+rVV10 gives a bulk modulus of 162 GPa and a shear modulus of 90.7 GPa."], "on_the_method": {"caveats": ["With 64 k-points on the coarse mesh in place of 27, the bulk and shear moduli are 149 and 92.9 GPa, and single strains' stiffnesses move by up to 1%."]}}, "run_times": {"this_calculation": ["r²SCAN+rVV10 relaxation in a fixed cell for the elastic constants, 3 runs (16 atoms, 8×8×8 k-mesh): from 19 s (3 steps) to 2.2 min (5 steps) on 16 vCPUs (AMD EPYC), summing to 4.6 min.", "HSE06+D3 relaxation in a fixed cell for the elastic constants, 2 runs (16 atoms, 3×3×3 k-mesh, 4 steps): 9.4 to 11 min each on 16 vCPUs (Intel Xeon).", "r²SCAN+rVV10 single point for the elastic constants, 4 runs (16 atoms): from 7 s (3×3×3 k-mesh) to 12 s (4×4×4 k-mesh) on 4 vCPUs (AMD EPYC), summing to 38 s.", "r²SCAN+rVV10 single point for the elastic constants, 2 runs (16 atoms, 8×8×8 k-mesh): 21 to 60 s each on 16 vCPUs.", "HSE06+D3 single point for the elastic constants, 2 runs (16 atoms, 4×4×4 k-mesh): 4.9 to 7.7 min each on 16 vCPUs (Intel Xeon).", "Together these used 10 vCPU-hours."]}}